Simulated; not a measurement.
{"formula": "Na2Co(H2P2O7)2·4H2O", "space_group": "P2_1/m", "property": "Bader charges", "method": {"name": "r²SCAN+U+rVV10 (U = 2.3 eV on Co), with Bader's analysis of the density", "program": "our DFT code", "known_error": "In our tests on over 100 crystals, our DFT code's and VASP's mean charges of an element differed by 0.01 e in the median, and by about 0.3 e at most, in perchlorates, where our DFT code's match a calculation with all the electrons."}, "notes": ["Sites are numbered by element in the order of the structure's list, and are given only where an element's atoms differ by 0.05 e or more.", "A Bader charge is not an oxidation state: in a salt it's usually smaller, and in an alloy it also counts how the atoms share the space.", "Our own script averages the atoms' charges, and gives any maximum of the density on a bond between two like atoms of a non-metal or metalloid to those atoms.", "The remaining notes are on the crystal's structure and ground state.", "In our tests on oxides, the gap in r²SCAN with a U missed measured ones by 0.5 eV on average, and was about as often too wide as too narrow.", "r²SCAN+U+rVV10 can choose the wrong magnetic order, or give one to a crystal that really has none."], "caution": "The crystal's structure or ground state is in some doubt; see the notes after the results.", "values": {"mean_charges_e": {"Na": 0.9, "Co": 1.5, "H": 0.64, "P": 3.87, "O": -1.47}, "charges_of_unlike_sites_e": {"H1": 0.59, "H2": 0.61, "H3": 0.63, "H4": 0.67, "H5": 0.67, "H6": 0.65, "H7": 0.63, "O1": -1.27, "O2": -1.3, "O3": -1.24, "O4": -1.21, "O5": -1.47, "O6": -1.54, "O7": -1.49, "O8": -1.53, "O9": -1.55, "O10": -1.55, "O11": -1.61}, "mean_basin_volumes_Å3": {"Na": 8.6, "Co": 9.2, "H": 1.7, "P": 2.9, "O": 17.1}}, "structure": {"cell": {"a": 7.82, "b": 11.445, "c": 8.977, "beta": 112}, "sites": [["Na", "2e", 0.0172, 0.25, 0.0466], ["Na", "2e", 0.7553, 0.25, 0.5901], ["Co", "2e", 0.473, 0.25, 0.2372], ["H", "2e", 0.0821, 0.25, 0.391], ["H", "2e", 0.8725, 0.25, 0.3073], ["H", "4f", 0.1092, 0.1813, 0.785], ["H", "4f", 0.1591, 0.5194, 0.8368], ["H", "4f", 0.2532, 0.5024, 0.3769], ["H", "4f", 0.3777, 0.181, 0.4853], ["H", "4f", 0.3753, 0.6828, 0.9731], ["P", "4f", 0.3017, 0.5107, 0.1489], ["P", "4f", 0.2991, 0.501, 0.6682], ["O", "2e", 0.0393, 0.25, 0.7913], ["O", "2e", 0.4362, 0.25, 0.4579], ["O", "2e", 0.5557, 0.25, 0.0418], ["O", "2e", 0.985, 0.25, 0.2863], ["O", "4f", 0.1486, 0.0279, 0.7381], ["O", "4f", 0.201, 0.583, 1.002], ["O", "4f", 0.2587, 0.561, 0.2932], ["O", "4f", 0.2634, 0.0729, 0.5213], ["O", "4f", 0.2785, 0.1196, 0.1359], ["O", "4f", 0.3164, 0.6297, 0.6441], ["O", "4f", 0.4842, 0.0424, 0.8104]], "relaxed_in": "r²SCAN+U+rVV10 (U = 2.3 eV on Co)", "starting_structure": "a calculated one from the Materials Project"}, "ground_state": {"method": "r²SCAN+U+rVV10", "program": "our DFT code", "energy_above_hull_meV_per_atom": 16, "magnetic_order": "antiferromagnetic", "kind_of_order_is_decided_in_this_method": false}, "notes_on_the_results": {"notes": ["The remaining notes are on the crystal's structure and ground state.", "The magnetic order is undecided, since the lowest states are too close to rank with confidence. The spins lie 7.2 Å or more apart and hardly couple, so they would be paramagnetic at all but the lowest temperatures."]}, "run_times": {"this_property": ["Our DFT code, r²SCAN+U+rVV10 single point with Bader charges (74 atoms, 48 k-points, spin-polarised): 3.8 min on 16 vCPUs (AMD EPYC)."]}}